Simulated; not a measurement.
{"formula": "FeIr2", "space_group": "I4/mmm", "property": "magnetocrystalline anisotropy and orbital moments", "method": {"name": "r²SCAN with spin–orbit coupling, in the projected form, by second variation, summed by tetrahedra", "program": "dft", "known_error": "On 20 ferromagnetic metals in our tests, given their measured structures and orders, it had the measured easy direction for 16 and the anisotropy constant within a factor of two for 10, but another order can reverse its sign. r²SCAN has no unique form for spins that can tilt. On 60 random magnets with small cells, in the DFT code but with smearing, older PAW data and coarser k-meshes, the spin–orbit part in its multicollinear form, which we trust less, differed from the projected form's by a median of 21%, and had the other sign for 6. In the projected form, second variation came within 10% of self-consistent runs for 56 of the 58 of those that had both."}, "notes": ["In the calculated order, spins are opposed in all of the Fe–Fe pairs at 2.72 Å and in none at 3.85 Å. The real crystal's pattern can be another.", "With so heavy an element, second variation can be a third off a self-consistent result.", "The anisotropy is for 0 K, and includes the dipolar energy. We haven't tested the orbital moments against measurements.", "The remaining notes are on the crystal's structure and ground state.", "r²SCAN puts the magnetic metals Cr, Fe and Co too low in energy beside many of their compounds, so one that has been made can seem unstable, most of all where that element is among its competing phases.", "r²SCAN can give a metal moments that are too large, or that the real one lacks, and can choose the wrong order."], "values": {"anisotropy_constant_MJ_per_m3": 4.71, "anisotropy_energy_meV_per_magnetic_atom": 1.2, "easy_axis": "[110]", "hard_axis": "[1 −1 0]", "direction_is_clear_of_the_k_point_error": true, "orbital_moments_μB": {"spins along [110]": {"Fe": 0.096, "Ir": -0.011}, "spins along c": {"Fe": 0.084, "Ir": -0.01}}}, "structure": {"cell": {"a": 2.722, "c": 10.957}, "sites": [["Fe", "2a", 0, 0, 0], ["Ir", "4e", 0, 0, 0.3379]], "relaxed_in": "r²SCAN", "starting_structure": "a calculated one from the Alexandria database"}, "ground_state": {"method": "r²SCAN", "program": "dft", "energy_above_hull_meV_per_atom": 70, "magnetic_order": "antiferromagnetic"}, "notes_on_the_results": {"notes": ["Spin–orbit coupling is added to the collinear state by second variation. In r²SCAN the spin moments within atomic spheres are Fe ±3.00, Ir ±0.10 μB.", "The easiest direction is [110]. Spins along c cost 1.19 meV per magnetic atom more, and along [1 −1 0], the hardest, 1.66. The barrier between the first two is K = 4.71 MJ/m³, to within about 0.34 from the k-points and how they are summed. The order has less symmetry than the crystal, and this is for the domain whose spins are reversed by the shortest step along [1 −1 1] and kept by that along [111].", "In meV per magnetic atom, the energy along c less that along [110] is made of +1.07 from spin–orbit coupling in second variation with smearing, +0.17 from removing the smearing and −0.05 from the dipolar fields between the atoms (without a sample's shape). Half the change in each element's spin–orbit energy is Fe +0.37, Ir +0.72. That splits what two elements cause together equally between them, and would add up to the first part if second order were exact.", "Orbital moments are means over a site's atoms, projected on orthogonalised (Löwdin) atomic orbitals, in second variation, and positive where parallel to the atom's spin.", "The dipolar part is summed over the spin density of the run without spin–orbit coupling. It leaves out each atom's field on itself, taking an atom to be all the points that lie nearest to it.", "In its projected form, r²SCAN sees the spin density only along the direction that is being tested, so a tilt of the spins away from that direction has no exchange field.", "The finest k-mesh has 15,552 points. The directions' energies are summed on it by tetrahedra, which have no smearing but converge more slowly with the k-mesh. The density, the spin and orbital moments and the elements' shares have a Gaussian smearing of 0.1 eV. The PAW data and the cutoff, of 627 eV, are the defaults of the DFT code.", "The remaining notes are on the crystal's structure and ground state.", "Another structure of this formula, one from Alexandria in space group C2/m, lies 20 meV per atom below the crystal."]}, "run_times": {"this_property": ["r²SCAN single point (6 atoms, 576 k-points, spin-polarised): 20 s on 4 vCPUs (Intel Xeon).", "NumPy and SciPy, dipolar sum over the spin density: 3 s on 4 vCPUs (Intel Xeon).", "r²SCAN single point with force-theorem magnetic anisotropy, continued from the converged state, 2 runs (6 atoms, 576 k-points, spin-polarised): 4.5 min (4,608-point k-mesh for the non-self-consistent bands) and 12 min (15,552-point k-mesh for the non-self-consistent bands) on 4 vCPUs (Intel Xeon).", "Together these used 66 vCPU-minutes."]}}